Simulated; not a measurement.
{"formula": "TiCu7Al5", "space_group": "Imm2", "property": "electric field gradients and quadrupole couplings", "method": {"name": "r²SCAN", "program": "dft", "known_error": "In our tests on 74 crystals, 83 quadrupole couplings of various elements lay typically 10% from the measured ones, and within 25% four times in five, though small ones can be far off."}, "notes": ["The gradients are for atoms at rest. Vzz is the tensor's principal value of largest size. A coupling is the size of eQVzz/h, for the isotope's tabulated quadrupole moment Q (Stone, IAEA, INDC(NDS)-0833, 2021). A site's number counts its element's sites in the structure's order."], "caution": "Some of these results are doubtful; see the notes after them.", "structure": {"cell": {"a": 4.876, "b": 8.389, "c": 8.428}, "sites": [["Ti", "2a", 0, 0, 0], ["Cu", "2b", 0, 0.5, 0.2976], ["Cu", "4d", 0, 0.2726, 0.5002], ["Cu", "8e", 0.2493, 0.2526, 0.7532], ["Al", "2a", 0, 0, 0.3465], ["Al", "2a", 0, 0, 0.6658], ["Al", "2b", 0, 0.5, 0.687], ["Al", "4d", 0, 0.34, 0.0069]], "relaxed_in": "r²SCAN", "starting_structure": "a guess, made by putting other elements into another crystal's structure, and relaxing or resizing it with learned potentials"}, "values": {"sites": {"Ti": {"Vzz_1e21_V_per_m2": 1.05, "asymmetry": 0.04, "isotope": "49Ti", "quadrupole_coupling_size_MHz": 6.3, "highest_NQR_line_MHz": 1.35}, "Cu1": {"Vzz_1e21_V_per_m2": -4.36, "asymmetry": 0.5, "Vzz_axis": "along b", "isotope": "63Cu", "quadrupole_coupling_size_MHz": 23.2, "highest_NQR_line_MHz": 12.1}, "Cu2": {"Vzz_1e21_V_per_m2": -3.99, "asymmetry": 0.71, "Vzz_axis": "at 32° to its shortest bond (to Cu)", "isotope": "63Cu", "quadrupole_coupling_size_MHz": 21.2, "highest_NQR_line_MHz": 11.5}, "Cu3": {"Vzz_1e21_V_per_m2": -4.02, "asymmetry": 0.63, "Vzz_axis": "at 28° to its shortest bond (to Cu)", "isotope": "63Cu", "quadrupole_coupling_size_MHz": 21.4, "highest_NQR_line_MHz": 11.4}, "Al1": {"Vzz_1e21_V_per_m2": 2.05, "asymmetry": 0.56, "isotope": "27Al", "quadrupole_coupling_size_MHz": 7.28, "highest_NQR_line_MHz": 2.07}, "Al2": {"Vzz_1e21_V_per_m2": 1.42, "asymmetry": 0.35, "isotope": "27Al", "quadrupole_coupling_size_MHz": 5.04, "highest_NQR_line_MHz": 1.48}, "Al3": {"Vzz_1e21_V_per_m2": 2.25, "asymmetry": 0.79, "isotope": "27Al", "quadrupole_coupling_size_MHz": 7.96, "highest_NQR_line_MHz": 2.18}, "Al4": {"Vzz_1e21_V_per_m2": 1.01, "asymmetry": 0.32, "isotope": "27Al", "quadrupole_coupling_size_MHz": 3.57, "highest_NQR_line_MHz": 1.05}}}, "ground_state": {"method": "r²SCAN", "program": "dft", "energy_above_hull_meV_per_atom": 33, "magnetic_order": "none"}, "notes_on_the_results": {"notes": ["By Löwdin's projections, Cu1's d orbitals hold 9.73 electrons, and dxy + dx²−y² − (dxz + dyz)/2 − dz² is −0.02, with z along the axis of Vzz; Cu2's d orbitals hold 9.72 electrons, and dxy + dx²−y² − (dxz + dyz)/2 − dz² is −0.02, with z along the axis of Vzz; Cu3's d orbitals hold 9.73 electrons, and dxy + dx²−y² − (dxz + dyz)/2 − dz² is −0.02, with z along the axis of Vzz. These counts move charge from anions to cations, so they compare only between sites with like neighbours, and to about 0.03 electron. A positive imbalance makes Vzz more positive, but uneven p orbitals, which aren't counted, often outweigh it.", "At Ti, Al1, Al2, Al3 and Al4, a coarser mesh of k-points may change the gradient by up to a quarter, or by 0.04 × 10²¹ V/m² where it is small."]}, "run_times": {"this_property": ["r²SCAN single point with electric field gradients, 2 runs (13 atoms): 19 s (500 k-points) and 40 s (1,215 k-points) on 16 vCPUs (Intel Xeon).", "r²SCAN single point (13 atoms, 500 k-points): 32 s on 16 vCPUs (Intel Xeon).", "Together these used 24 vCPU-minutes."]}}